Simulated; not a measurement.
{"formula": "TiN", "space_group": "Fm-3m", "property": "the elastic constants, and the bulk, shear and Young's moduli", "method": {"name": "small strains, starting from the crystal as relaxed in r²SCAN+D3", "program": "our DFT code", "run_in": "r²SCAN+D3", "as_run": ["Our DFT code strained the relaxed crystal, in r²SCAN+D3."], "in_general": "The cell is strained slightly along each independent direction, its atoms are relaxed, and the elastic constants are read from the stresses, in the ground state's own method and magnetic order. The moduli are Hill's means for a dense polycrystal at 0 K. They say how a perfect crystal gives at first, and nothing of when it yields or breaks. Our DFT code, VASP or ABINIT gives the forces and stresses, and our own scripts fit the constants to them. Outside our DFT code they also relax the atoms, and they correct VASP's stress for its cutoff."}, "notes": ["Our DFT code strained the relaxed crystal, in r²SCAN+D3."], "structure": {"cell": {"a": 4.214}, "sites": [["Ti", "4a", 0, 0, 0], ["N", "4b", 0.5, 0.5, 0.5]], "relaxed_in": "r²SCAN+D3", "starting_structure": "a measured one from the Crystallography Open Database"}, "values": {"bulk_modulus_in_GPa": 306, "shear_modulus_in_GPa": 209, "Young's_modulus_in_GPa": 511}, "notes_on_the_results": {"notes": ["Elastic constants in GPa (atoms relaxed under strains of about 2%): C₁₁ = 651, C₁₂ = 134, C₄₄ = 182.", "A polycrystal, by Hill's mean: bulk modulus 306 GPa, shear modulus 209 GPa, Young's modulus 511 GPa, Poisson's ratio 0.22."]}, "run_times": {"this_calculation": ["Our DFT code, r²SCAN+D3 relaxation in a fixed cell for the elastic constants, 2 runs (2 atoms, 27×27×27 k-mesh, 1 step): 14 to 23 s each on 16 vCPUs (Intel Xeon)."]}}